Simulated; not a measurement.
{"formula": "Pb4GeS5", "space_group": "I4", "property": "refractive index and optical absorption", "method": {"name": "r²SCAN+rVV10 by independent particles, moved to HSE06's gap, without excitons, local fields, phonons or spin–orbit coupling", "program": "dft", "known_error": "In our test on PbTe, whose gap spin–orbit coupling nearly closes, this method falsely made it a solar cell of 28% efficiency."}, "notes": ["If p, d or f levels of Pb form a band edge, spin–orbit coupling mixes them, which can brighten a weak or forbidden transition, though not one that parity forbids, and can shrink the spread between polarisations.", "The onsets share the error of HSE06's gap. In our tests on 56 compounds of Tl, Pb or Bi, HSE06 without spin–orbit coupling missed the measured gap by 0.5 eV on average, and was usually too wide.", "Coordinates of k are in the reciprocal axes of the conventional cell.", "The remaining notes are on the crystal's structure and ground state.", "The ground state's two gaps alone don't show whether spin–orbit coupling has inverted the bands.", "Without spin–orbit coupling, the gap in r²SCAN+rVV10 of a compound of Pb, Bi or Po can be far wider than the real one, as it is in PbTe and Bi₂Te₃.", "With spin–orbit coupling a gap in r²SCAN+rVV10 is usually too narrow, unless the bands are inverted, so it needn't be nearer the real one than the gap without."], "caution": "Some of these results are doubtful; see the notes after them.", "values": {"refractive_index_at_long_wavelengths": 3.77, "electronic_permittivity": 14.2, "refractive_index_at_589_nm": 4.63, "refractive_index_at_589_nm_by_polarisation": {"across c": 4.77, "along c": 4.33}, "birefringence_at_long_wavelengths": 0.254, "birefringence_at_589_nm": 0.447, "abbe_number": null, "onset_of_direct_absorption_at_1_per_μm_eV": 1.04, "onset_above_band_gap_eV": 0.06, "onset_of_direct_absorption_at_10_per_μm_eV": 1.94, "direct_absorption_at_589_nm_per_μm": 18, "efficiency_of_an_ideal_solar_cell_0.5_μm_thick_by_direct_absorption_percent": 29.1}, "structure": {"cell": {"a": 9.239, "c": 5.916}, "sites": [["Pb", "8c", 0.1005, 0.3011, 0], ["Ge", "2a", 0, 0, 0.4778], ["S", "2a", 0, 0, 0.0756], ["S", "8c", 0.0968, 0.2881, 0.5088]], "relaxed_in": "r²SCAN+rVV10", "starting_structure": "a calculated one from the Alexandria database"}, "ground_state": {"method": "r²SCAN+rVV10", "program": "dft", "energy_above_hull_meV_per_atom": 48, "magnetic_order": "none"}, "notes_on_the_results": {"notes": ["Spin–orbit coupling takes much of HSE06's gap, so this spectrum, which lacks it, may be far from the real one.", "Every transition is moved up by 0.23 eV, which makes the least direct gap 0.98 eV, as in HSE06. That is also its band gap.", "The transition across r²SCAN+rVV10's least direct gap, at the zone-boundary point k = (0.5, 0, 0.5), is weak: its Kane energy 2|p|²/m is 0.81 eV, as a mean over polarisations (1.0 across c and 0.39 along c). The first transition at that point whose mean Kane energy is 1 eV or more lies 1.27 eV higher.", "Some polarisation reaches 1 per μm at 1.02 eV, and at 1.12 eV all of them do, a spread of 0.10 eV. By axis, it is first reached at 1.02 eV across c and 1.12 eV along c.", "Up to 8 eV, the mean ε₂, smoothed by 0.1 eV, has a peak of 27 at 3.4 eV.", "Light of 589 nm lies above the direct gap, so the index there is the real part of a complex one, which we haven't tested and which can change fast with the wavelength. The mean index rises by 0.3114 from 656 to 486 nm, for an Abbe number of 11.7, which doesn't count, since the crystal absorbs at or near those wavelengths.", "Sunlight (AM1.5G) offers 49.4 mA/cm² above the band gap of 0.98 eV, of which a film 500 nm thick on a mirror, with no reflection at its front, absorbs 45.8. With only the radiative loss of a perfect absorber with that gap, a film's efficiency would be 29.1%.", "Spin–orbit coupling, which is left out, narrows the least direct gap by 0.41 eV, and may move the onsets by as much. A solar cell's efficiency could be far from this one."]}, "run_times": {"this_property": ["HSE06 single point with band energies (10 atoms, 81 k-points, bands at 3 k-points): 47 s on 16 vCPUs (Intel Xeon).", "r²SCAN+rVV10 single point with independent-particle optics (10 atoms, 160 k-points, 80-point k-mesh for the optics, 97 bands, k·p interpolation between the k-points): 48 s on 4 vCPUs (Intel Xeon).", "r²SCAN+rVV10 single point with independent-particle optics (10 atoms, 160 k-points, 1 k-point for the optics, 16 empty bands): 60 s on 4 vCPUs (Intel Xeon).", "Together these used 20 vCPU-minutes."]}}